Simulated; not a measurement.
{"material": "GdB₂ on ZnO(10-10)", "family": "contacts to zinc oxide and gallium oxide", "design": {"semiconductor": "ZnO", "face": "(10-10)", "contact": "GdB2"}, "name": "GdB₂ on ZnO(10-10)", "semiconductor": "ZnO", "semiconductor_face": "(10-10)", "contact": "GdB2", "contact_structure": "relaxed from COD 1510702", "contact_space_group": "P6/mmm", "spin": "none, so any magnetic order is left out", "terminating_element": null, "segregated_element": null, "method": "Periodic cells of alternating semiconductor and contact, each with two interfaces and its own orientation of the contact, which takes the strain. The learned potential PET-MAD chose each cell's endings and arrangement. Our DFT code then relaxed all but the semiconductor's middle in r²SCAN (PAW, 480 eV). A barrier joins r²SCAN's Fermi level to the bulk's HSE06 band edges through the electrostatic potential in that middle, with spin–orbit coupling in the valence edge. It and the interface energy are means of the cell's two interfaces. The interface energy is against the bulk semiconductor and the strained contact, whose strain energy is the learned potential's, at the chemical potentials given, which are in the middle of any range that is left free, and against the pure element for any added atoms. That with no reservoir has each cell at the potentials that favour it least, of those that the two crystals allow. A relaxation has settled once its forces are under 0.12 eV/Å and the next step promises under 0.03 eV, or once they are under 0.35 eV/Å and two steps have gained under 0.03 eV.", "check_against_measurements": {"summary": "This method failed its comparison with measurements on such contacts. Against published electron barriers of 28 contacts on ZnO and β-Ga₂O₃, it was 0.57 eV off (root mean square), and 0.28 eV too low on average. The difference between two contacts was 0.75 eV off, which is worse than the 0.25 eV of predicting none, as it makes barriers vary with the metal far more than measured ones do. Compounds and interface energies are unchecked. That comparison came before the search was made to favour stoichiometric faces, and a rerun of most of its cases was still worse than predicting none. The calculated gaps of ZnO and β-Ga₂O₃ are only 2.50 and 4.19 eV, against a measured 3.35 (as quoted in Allen's thesis, University of Canterbury, 2008) and 4.88 (as quoted by Mock et al., Physical Review B 96, 245205, 2017), so hole barriers are probably too low. So these values are this method's, and aren't known to be a real contact's.", "properties": {}}, "known_limit": "Where our DFT code holds a lanthanide's 4f shell in the core, it uses pslibrary's PAW files with an added f projector. That projector was set by agreement with VASP, so a repeat in VASP isn't wholly independent.", "notes": ["the 4f electrons of Gd are held in the core, as for a trivalent atom", "every interface is clean and at 0 K; the search lets the outer 3 to 4 Å of each crystal mix, which for a reactive metal can take up most or all of the contact, as that may be only 11 Å thick", "the search is short and can miss the lowest arrangement, and the barriers have no image lowering or band bending", "the k-mesh is shifted to leave out the zone's centre, so states at a band's very edge aren't sampled; a negative barrier means that the Fermi level lies in the band, and its size is rough", "VASP supplied the band edges' small steps from the k-mesh to the true extrema, and the spin–orbit shift", "the learned potential was given Y in place of Gd", "in choosing the cells, any more or less O than a stoichiometric face has was priced at whichever end of the semiconductor's range of chemical potentials favours it least"], "caution": "Some of these results are doubtful; see the notes after them.", "electron_barrier_eV": -0.37, "hole_barrier_eV": 2.86, "hse06_band_gap_eV": 2.5, "interface_energy_J_per_m2": -1.78, "interface_energy_with_no_reservoir_J_per_m2": -0.29, "values_are": "means over the cells", "cells_without_a_result": 0, "barrier_standard_error_eV": 0.2, "barrier_standard_error_is": "from the difference between a cell's two interfaces", "chemical_potentials_against_the_elements_eV": {"Zn": -1.64, "O": -1.64, "Gd": -0.86, "B": -0.43}, "cells": [{"contact_face": "(10-10)", "contact_strains_percent": [3.2, 0.4], "area_angstrom2": 67.7, "formula": "B40Gd28O63Zn60", "electron_barrier_eV": -0.44, "hole_barrier_eV": 2.94, "interface_energy_J_per_m2": -1.5, "rough_electron_barriers_at_the_semiconductors_upper_and_lower_faces_from_the_field_in_its_middle_eV": [-0.06, -0.82], "k_mesh": [6, 2, 1], "largest_force_eV_per_angstrom": 0.364, "relaxation_settled": false, "thickest_mixed_layer_angstrom": 3.3, "contact_atoms": 68, "contact_atoms_over_3.6_angstrom_from_the_semiconductors": 38, "structure_from_the_learned_potential": {"lattice_angstrom": [[0.0, 5.226, 0.0], [-12.955, 0.0, 0.0], [4.361, 0.58, 35.772]], "species": ["Gd", "Gd", "Gd", "Gd", "Gd", "B", "B", "B", "B", "B", "B", "B", "B", "B", "B", "Zn", "Gd", "Gd", "Gd", "Gd", "Gd", "Zn", "O", "O", "Zn", "Zn", "O", "O", "Gd", "Gd", "O", "Zn", "O", "O", "Zn", "O", "Zn", "Zn", "O", "O", "Zn", "O", "Zn", "O", "O", "O", "O", "Zn", "Zn", "Zn", "Zn", "Zn", "O", "Zn", "O", "Zn", "O", "Zn", "O", "Zn", "O", "Zn", "O", "Zn", "O", "Zn", "O", "Zn", "O", "Zn", "O", "Zn", "O", "Zn", "O", "Zn", "O", "Zn", "O", "Zn", "O", "Zn", "O", "Zn", "O", "Zn", "O", "Zn", "O", "Zn", "O", "Zn", "O", "Zn", "O", "Zn", "O", "Zn", "O", "Zn", "O", "Zn", "O", "Zn", "O", "Zn", "O", "Zn", "O", "Zn", "O", "Zn", "O", "Zn", "O", "Zn", "Zn", "Zn", "Zn", "O", "O", "O", "O", "O", "O", "O", "Zn", "O", "Zn", "Zn", "Zn", "Zn", "Zn", "Zn", "Gd", "O", "O", "O", "O", "Zn", "O", "O", "Zn", "Zn", "Gd", "Gd", "O", "O", "Gd", "Gd", "Gd", "B", "B", "B", "B", "B", "B", "B", "B", "B", "B", "Gd", "Gd", "Gd", "Gd", "Gd", "B", "B", "B", "B", "B", "B", "B", "B", "B", "B", "Gd", "Gd", "Gd", "Gd", "Gd", "B", "B", "B", "B", "B", "B", "B", "B", "B", "B"], "cartesian_positions_angstrom": [[-0.672, 2.616, -15.356], [-3.206, 0.431, -15.336], [-5.789, 3.502, -15.293], [-10.981, 4.746, -15.281], [-8.408, 1.408, -15.164], [-11.09, 2.182, -14.543], [-0.64, 5.216, -14.403], [-3.219, 3.03, -14.395], [-5.761, 0.87, -14.327], [-8.332, 3.979, -14.234], [-4.459, 1.943, -13.625], [-12.405, 1.103, -13.649], [-9.77, 3.102, -13.624], [-1.924, 4.138, -13.508], [-6.997, 4.994, -13.459], [-10.59, 1.492, -12.6], [-12.293, 3.711, -12.508], [-1.987, 1.54, -12.39], [-4.36, 4.536, -12.38], [-6.874, 2.323, -12.249], [-9.231, 4.687, -11.487], [-1.752, 4.221, -11.036], [-5.35, 3.231, -10.769], [-3.209, 0.461, -10.754], [-12.637, 0.507, -10.745], [-6.558, 4.8, -10.594], [-11.165, 4.085, -10.604], [-8.103, 3.18, -10.417], [-4.121, 2.013, -9.52], [-10.394, 2.371, -9.454], [-9.016, 0.681, -9.32], [-0.69, 2.89, -9.32], [-5.915, 0.679, -9.146], [-12.321, 1.378, -9.062], [-7.405, 1.964, -9.04], [-3.38, 3.046, -7.611], [-12.834, 0.154, -7.55], [-9.59, 5.187, -7.528], [-6.56, 3.064, -7.553], [-9.769, 3.216, -7.505], [-6.401, 5.013, -7.404], [-0.084, 3.426, -7.483], [-3.154, 4.894, -7.124], [-1.585, 0.627, -6.609], [-4.783, 0.5, -6.517], [-7.993, 0.568, -6.535], [-11.198, 0.667, -6.562], [-1.655, 2.593, -6.57], [-11.44, 2.654, -6.519], [-8.19, 2.549, -6.47], [-4.982, 2.467, -6.49], [-4.865, -0.033, -4.579], [-4.862, 3.218, -4.716], [-1.6, 0.007, -4.639], [-1.641, 3.249, -4.734], [-11.323, 0.025, -4.675], [-11.346, 3.266, -4.686], [-8.102, -0.002, -4.631], [-8.098, 3.244, -4.68], [-6.478, 2.62, -3.74], [-6.478, 0.64, -3.74], [-3.239, 2.62, -3.74], [-3.239, 0.64, -3.74], [0.0, 2.62, -3.74], [0.0, 0.64, -3.74], [-9.716, 2.62, -3.74], [-9.716, 0.64, -3.74], [-3.239, 0.008, -1.87], [-3.239, 3.253, -1.87], [0.0, 0.008, -1.87], [0.0, 3.253, -1.87], [-9.716, 0.008, -1.87], [-9.716, 3.253, -1.87], [-6.478, 0.008, -1.87], [-6.478, 3.253, -1.87], [-4.858, 2.62, -0.935], [-4.858, 0.64, -0.935], [-1.619, 2.62, -0.935], [-1.619, 0.64, -0.935], [-11.336, 2.62, -0.935], [-11.336, 0.64, -0.935], [-8.097, 2.62, -0.935], [-8.097, 0.64, -0.935], [-1.619, 0.008, 0.935], [-1.619, 3.253, 0.935], [-11.336, 0.008, 0.935], [-11.336, 3.253, 0.935], [-8.097, 0.008, 0.935], [-8.097, 3.253, 0.935], [-4.858, 0.008, 0.935], [-4.858, 3.253, 0.935], [-3.239, 2.62, 1.87], [-3.239, 0.64, 1.87], [0.0, 2.62, 1.87], [0.0, 0.64, 1.87], [-9.716, 2.62, 1.87], [-9.716, 0.64, 1.87], [-6.478, 2.62, 1.87], [-6.478, 0.64, 1.87], [0.0, 0.008, 3.74], [0.0, 3.253, 3.74], [-9.716, 0.008, 3.74], [-9.716, 3.253, 3.74], [-6.478, 0.008, 3.74], [-6.478, 3.253, 3.74], [-3.239, 0.008, 3.74], [-3.239, 3.253, 3.74], [-1.628, 2.643, 4.658], [-1.613, 0.668, 4.634], [-11.322, 2.621, 4.656], [-11.336, 0.641, 4.661], [-8.1, 2.622, 4.696], [-8.106, 0.635, 4.678], [-4.864, 2.633, 4.677], [-4.857, 0.653, 4.657], [-11.267, 5.172, 6.448], [-1.577, 5.236, 6.431], [-8.137, 5.154, 6.478], [-4.874, 5.227, 6.48], [-11.245, 3.188, 6.582], [-4.888, 3.248, 6.603], [-1.632, 3.263, 6.596], [-8.13, 3.178, 6.631], [-3.209, 0.696, 7.329], [-6.504, 0.591, 7.384], [-12.926, 0.648, 7.39], [-12.918, 2.631, 7.436], [-9.741, 0.509, 7.542], [-3.275, 2.678, 7.536], [-6.491, 2.575, 7.556], [-9.7, 2.503, 7.678], [-12.462, 4.848, 8.952], [-6.769, 5.146, 9.164], [-9.34, 4.965, 9.291], [-2.919, 0.124, 9.379], [-6.608, 3.069, 9.535], [-3.366, 3.152, 9.539], [-9.46, 2.967, 9.646], [-4.958, 0.297, 9.998], [-12.882, 2.673, 10.062], [-11.705, 0.975, 10.187], [-1.35, 1.371, 10.249], [-7.94, 1.731, 10.374], [-5.076, 3.555, 10.671], [-2.419, 2.734, 11.637], [-10.505, 2.113, 11.648], [-10.316, 4.406, 11.672], [-2.51, 4.975, 11.72], [-0.137, 5.281, 11.782], [-8.03, 4.245, 11.826], [-5.375, 1.003, 11.989], [-7.944, 1.612, 12.887], [-5.31, 3.65, 12.959], [-0.04, 2.626, 12.962], [-2.769, 0.341, 13.046], [-10.502, 4.685, 13.071], [-6.638, 2.632, 13.8], [-1.414, 1.47, 13.849], [-9.235, 0.522, 13.852], [-11.787, 3.655, 13.902], [-4.078, 4.696, 13.927], [-4.005, 2.075, 14.742], [-6.65, 5.226, 14.76], [-11.808, 1.055, 14.77], [-1.412, 4.092, 14.793], [-9.183, 3.098, 14.797], [-11.797, 3.649, 15.738], [-9.214, 0.527, 15.72], [-4.052, 4.67, 15.749], [-1.44, 1.511, 15.726], [-6.623, 2.613, 15.71], [-0.155, 2.578, 16.689], [-10.512, 4.697, 16.675], [-5.321, 3.644, 16.684], [-2.746, 0.471, 16.688], [-7.916, 1.572, 16.662], [-0.156, 5.19, 17.616], [-10.516, 2.084, 17.604], [-5.316, 1.032, 17.627], [-2.757, 3.086, 17.653], [-7.912, 4.199, 17.614], [-0.155, 2.572, 18.563], [-10.516, 4.704, 18.534], [-5.329, 3.644, 18.578], [-2.733, 0.468, 18.597], [-7.926, 1.585, 18.529], [-1.454, 1.486, 19.516], [-11.819, 3.632, 19.48], [-6.64, 2.643, 19.452], [-4.017, 4.646, 19.536], [-9.219, 0.553, 19.478]]}, "structure_relaxed_in_r2scan": {"lattice_angstrom": [[0.0, 5.226, 0.0], [-12.955, 0.0, 0.0], [4.5, 0.52, 36.005]], "species": ["Gd", "Gd", "Gd", "Gd", "Gd", "B", "B", "B", "B", "B", "B", "B", "B", "B", "B", "Zn", "Gd", "Gd", "Gd", "Gd", "Gd", "Zn", "O", "O", "Zn", "Zn", "O", "O", "Gd", "Gd", "O", "Zn", "O", "O", "Zn", "O", "Zn", "Zn", "O", "O", "Zn", "O", "Zn", "O", "O", "O", "O", "Zn", "Zn", "Zn", "Zn", "Zn", "O", "Zn", "O", "Zn", "O", "Zn", "O", "Zn", "O", "Zn", "O", "Zn", "O", "Zn", "O", "Zn", "O", "Zn", "O", "Zn", "O", "Zn", "O", "Zn", "O", "Zn", "O", "Zn", "O", "Zn", "O", "Zn", "O", "Zn", "O", "Zn", "O", "Zn", "O", "Zn", "O", "Zn", "O", "Zn", "O", "Zn", "O", "Zn", "O", "Zn", "O", "Zn", "O", "Zn", "O", "Zn", "O", "Zn", "O", "Zn", "O", "Zn", "O", "Zn", "Zn", "Zn", "Zn", "O", "O", "O", "O", "O", "O", "O", "Zn", "O", "Zn", "Zn", "Zn", "Zn", "Zn", "Zn", "Gd", "O", "O", "O", "O", "Zn", "O", "O", "Zn", "Zn", "Gd", "Gd", "O", "O", "Gd", "Gd", "Gd", "B", "B", "B", "B", "B", "B", "B", "B", "B", "B", "Gd", "Gd", "Gd", "Gd", "Gd", "B", "B", "B", "B", "B", "B", "B", "B", "B", "B", "Gd", "Gd", "Gd", "Gd", "Gd", "B", "B", "B", "B", "B", "B", "B", "B", "B", "B"], "cartesian_positions_angstrom": [[-0.71, 2.633, -15.486], [-3.254, 0.437, -15.467], [-5.844, 3.522, -15.421], [-11.024, 4.753, -15.41], [-8.441, 1.436, -15.332], [-11.111, 2.186, -14.681], [-0.677, 5.221, -14.526], [-3.263, 3.04, -14.555], [-5.822, 0.903, -14.489], [-8.376, 4.013, -14.368], [-4.519, 1.973, -13.763], [-12.452, 1.121, -13.804], [-9.794, 3.141, -13.782], [-1.966, 4.146, -13.644], [-7.053, 5.038, -13.656], [-10.596, 1.468, -12.766], [-12.323, 3.708, -12.607], [-2.02, 1.563, -12.516], [-4.416, 4.552, -12.496], [-6.919, 2.301, -12.361], [-9.228, 4.7, -11.569], [-1.775, 4.278, -11.106], [-5.366, 3.253, -10.831], [-3.242, 0.461, -10.832], [-12.652, 0.497, -10.807], [-6.584, 4.811, -10.615], [-11.19, 4.082, -10.666], [-8.134, 3.154, -10.468], [-4.148, 2.017, -9.565], [-10.397, 2.383, -9.484], [-9.008, 0.659, -9.351], [-0.68, 2.91, -9.394], [-5.917, 0.678, -9.144], [-12.359, 1.365, -9.12], [-7.398, 1.968, -9.101], [-3.375, 3.059, -7.625], [-12.832, 0.164, -7.581], [-9.582, 5.188, -7.561], [-6.569, 3.064, -7.581], [-9.77, 3.223, -7.509], [-6.405, 5.014, -7.427], [-0.075, 3.433, -7.529], [-3.161, 4.909, -7.141], [-1.584, 0.636, -6.627], [-4.784, 0.508, -6.524], [-7.995, 0.572, -6.546], [-11.195, 0.68, -6.586], [-1.647, 2.607, -6.597], [-11.444, 2.67, -6.526], [-8.181, 2.553, -6.484], [-4.977, 2.476, -6.506], [-4.865, -0.03, -4.595], [-4.866, 3.217, -4.716], [-1.598, 0.014, -4.661], [-1.64, 3.251, -4.74], [-11.324, 0.032, -4.701], [-11.347, 3.272, -4.684], [-8.102, 0.001, -4.649], [-8.1, 3.245, -4.681], [-6.478, 2.62, -3.74], [-6.478, 0.64, -3.74], [-3.239, 2.62, -3.74], [-3.239, 0.64, -3.74], [0.0, 2.62, -3.74], [0.0, 0.64, -3.74], [-9.716, 2.62, -3.74], [-9.716, 0.64, -3.74], [-3.239, 0.008, -1.87], [-3.239, 3.253, -1.87], [0.0, 0.008, -1.87], [0.0, 3.253, -1.87], [-9.716, 0.008, -1.87], [-9.716, 3.253, -1.87], [-6.478, 0.008, -1.87], [-6.478, 3.253, -1.87], [-4.858, 2.62, -0.935], [-4.858, 0.64, -0.935], [-1.619, 2.62, -0.935], [-1.619, 0.64, -0.935], [-11.336, 2.62, -0.935], [-11.336, 0.64, -0.935], [-8.097, 2.62, -0.935], [-8.097, 0.64, -0.935], [-1.619, 0.008, 0.935], [-1.619, 3.253, 0.935], [-11.336, 0.008, 0.935], [-11.336, 3.253, 0.935], [-8.097, 0.008, 0.935], [-8.097, 3.253, 0.935], [-4.858, 0.008, 0.935], [-4.858, 3.253, 0.935], [-3.239, 2.62, 1.87], [-3.239, 0.64, 1.87], [0.0, 2.62, 1.87], [0.0, 0.64, 1.87], [-9.716, 2.62, 1.87], [-9.716, 0.64, 1.87], [-6.478, 2.62, 1.87], [-6.478, 0.64, 1.87], [0.0, 0.008, 3.74], [0.0, 3.253, 3.74], [-9.716, 0.008, 3.74], [-9.716, 3.253, 3.74], [-6.478, 0.008, 3.74], [-6.478, 3.253, 3.74], [-3.239, 0.008, 3.74], [-3.239, 3.253, 3.74], [-1.624, 2.647, 4.674], [-1.616, 0.674, 4.621], [-11.322, 2.628, 4.684], [-11.334, 0.647, 4.662], [-8.102, 2.624, 4.707], [-8.108, 0.638, 4.671], [-4.862, 2.631, 4.686], [-4.857, 0.652, 4.655], [-11.292, 5.216, 6.486], [-1.589, 5.264, 6.437], [-8.181, 5.178, 6.497], [-4.896, 5.234, 6.497], [-11.26, 3.227, 6.591], [-4.884, 3.252, 6.601], [-1.638, 3.287, 6.587], [-8.143, 3.197, 6.62], [-3.226, 0.709, 7.322], [-6.533, 0.599, 7.368], [-12.946, 0.702, 7.375], [-12.928, 2.688, 7.484], [-9.756, 0.558, 7.553], [-3.269, 2.679, 7.543], [-6.499, 2.57, 7.534], [-9.714, 2.555, 7.707], [-12.621, 4.915, 9.003], [-6.878, 5.106, 9.148], [-9.511, 5.079, 9.393], [-2.97, 0.125, 9.416], [-6.602, 3.097, 9.473], [-3.285, 3.099, 9.558], [-9.474, 3.057, 9.646], [-5.095, 0.227, 9.964], [-12.818, 2.601, 10.059], [-11.466, 0.903, 10.125], [-1.12, 1.126, 10.173], [-7.908, 1.796, 10.301], [-5.079, 3.504, 10.68], [-2.356, 2.633, 11.704], [-10.429, 2.14, 11.708], [-10.301, 4.443, 11.771], [-2.914, 5.513, 11.714], [0.115, 5.186, 11.85], [-7.979, 4.277, 11.923], [-5.243, 0.934, 12.061], [-7.841, 1.563, 13.011], [-5.233, 3.572, 13.025], [0.02, 2.587, 13.055], [-2.716, 0.351, 13.153], [-10.427, 4.695, 13.187], [-6.56, 2.587, 13.887], [-1.343, 1.432, 13.922], [-9.136, 0.488, 13.95], [-11.708, 3.617, 14.001], [-3.966, 4.629, 14.018], [-3.948, 2.047, 14.891], [-6.553, 5.178, 14.847], [-11.721, 1.021, 14.862], [-1.319, 4.043, 14.856], [-9.096, 3.057, 14.899], [-11.714, 3.609, 15.832], [-9.118, 0.479, 15.81], [-3.954, 4.619, 15.838], [-1.355, 1.469, 15.805], [-6.538, 2.573, 15.812], [-0.062, 2.528, 16.778], [-10.424, 4.658, 16.762], [-5.229, 3.6, 16.775], [-2.654, 0.431, 16.766], [-7.832, 1.536, 16.762], [-0.07, 5.148, 17.71], [-10.421, 2.038, 17.707], [-5.222, 0.976, 17.735], [-2.659, 3.05, 17.74], [-7.828, 4.163, 17.696], [-0.055, 2.527, 18.654], [-10.424, 4.66, 18.625], [-5.244, 3.597, 18.681], [-2.641, 0.427, 18.69], [-7.831, 1.547, 18.636], [-1.373, 1.441, 19.602], [-11.724, 3.579, 19.575], [-6.543, 2.598, 19.54], [-3.926, 4.599, 19.614], [-9.114, 0.508, 19.582]]}}, {"contact_face": "(10-11)", "contact_strains_percent": [6.1, -1.3], "area_angstrom2": 67.7, "formula": "B40Gd24O66Zn60", "electron_barrier_eV": -0.29, "hole_barrier_eV": 2.79, "interface_energy_J_per_m2": -2.05, "rough_electron_barriers_at_the_semiconductors_upper_and_lower_faces_from_the_field_in_its_middle_eV": [-0.15, -0.43], "k_mesh": [6, 2, 1], "largest_force_eV_per_angstrom": 0.309, "relaxation_settled": false, "thickest_mixed_layer_angstrom": 2.4, "contact_atoms": 64, "contact_atoms_over_3.6_angstrom_from_the_semiconductors": 26, "structure_from_the_learned_potential": {"lattice_angstrom": [[0.0, 5.226, 0.0], [-12.955, 0.0, 0.0], [-1.474, 1.62, 34.649]], "species": ["B", "B", "B", "B", "Gd", "Gd", "Gd", "Gd", "B", "B", "B", "B", "B", "O", "B", "B", "B", "Zn", "Gd", "Gd", "Gd", "Zn", "Zn", "O", "O", "Gd", "O", "O", "O", "O", "Zn", "O", "O", "Zn", "Zn", "Zn", "Zn", "O", "O", "Zn", "O", "O", "Zn", "Zn", "Zn", "O", "Zn", "O", "Zn", "O", "Zn", "O", "Zn", "O", "Zn", "O", "Zn", "O", "Zn", "O", "Zn", "O", "Zn", "O", "Zn", "O", "Zn", "O", "Zn", "O", "Zn", "O", "Zn", "O", "Zn", "O", "Zn", "O", "Zn", "O", "Zn", "O", "Zn", "O", "Zn", "O", "Zn", "O", "Zn", "O", "Zn", "O", "Zn", "O", "Zn", "O", "Zn", "O", "Zn", "O", "Zn", "O", "Zn", "O", "Zn", "O", "Zn", "O", "Zn", "Zn", "Zn", "Zn", "O", "O", "O", "O", "O", "O", "Zn", "Zn", "Zn", "O", "O", "Zn", "Zn", "Zn", "Zn", "O", "O", "O", "Zn", "O", "Zn", "O", "Zn", "Zn", "O", "Zn", "O", "O", "Gd", "O", "Zn", "O", "Gd", "Gd", "O", "Gd", "O", "B", "B", "B", "O", "B", "B", "Gd", "B", "B", "B", "Gd", "Gd", "Gd", "B", "B", "B", "B", "B", "B", "B", "B", "Gd", "Gd", "Gd", "Gd", "B", "B", "B", "B", "B", "B", "B", "B", "Gd", "Gd", "Gd", "Gd", "B", "B", "B", "B"], "cartesian_positions_angstrom": [[-10.068, 2.646, -13.236], [-7.047, 3.743, -13.216], [-3.924, 4.863, -13.187], [-0.892, 0.782, -13.101], [-6.136, 1.085, -12.879], [-3.074, 2.284, -12.762], [-12.749, 3.489, -12.709], [-9.219, 5.165, -12.622], [-5.348, 3.731, -12.463], [-8.391, 2.703, -12.472], [-2.283, 4.859, -12.355], [-12.338, 0.835, -12.308], [-11.064, 1.731, -12.075], [-7.934, 1.554, -11.669], [-10.183, 3.014, -11.556], [-5.0, 2.718, -11.097], [-1.908, 3.777, -10.984], [-11.184, 4.772, -10.644], [-1.217, 1.08, -10.385], [-4.538, 0.045, -10.37], [-7.082, 2.426, -9.718], [-3.442, 2.816, -9.556], [-0.433, 3.754, -9.513], [-9.736, 0.345, -9.42], [-6.403, 0.433, -9.345], [-10.899, 2.071, -9.218], [-2.983, 0.922, -9.112], [-12.559, 0.509, -9.078], [-12.879, 3.199, -7.624], [-6.584, 3.119, -7.6], [-9.624, 5.036, -7.547], [-9.767, 3.053, -7.561], [-3.292, 3.308, -7.576], [-6.463, 5.12, -7.47], [-3.203, 0.04, -7.358], [-12.882, 5.201, -7.201], [-1.659, 2.636, -6.635], [-8.093, 0.519, -6.564], [-11.189, 0.62, -6.517], [-4.906, 2.605, -6.611], [-4.881, 0.618, -6.539], [-1.567, 0.659, -6.476], [-8.128, 2.496, -6.521], [-11.342, 2.593, -6.401], [-4.864, -0.008, -4.649], [-4.863, 3.231, -4.734], [-1.629, -0.016, -4.604], [-1.609, 3.235, -4.748], [-11.322, 0.028, -4.611], [-11.343, 3.28, -4.644], [-8.091, -0.02, -4.646], [-8.11, 3.218, -4.715], [-6.478, 2.62, -3.74], [-6.478, 0.64, -3.74], [-3.239, 2.62, -3.74], [-3.239, 0.64, -3.74], [0.0, 2.62, -3.74], [0.0, 0.64, -3.74], [-9.716, 2.62, -3.74], [-9.716, 0.64, -3.74], [-3.239, 0.008, -1.87], [-3.239, 3.253, -1.87], [0.0, 0.008, -1.87], [0.0, 3.253, -1.87], [-9.716, 0.008, -1.87], [-9.716, 3.253, -1.87], [-6.478, 0.008, -1.87], [-6.478, 3.253, -1.87], [-4.858, 2.62, -0.935], [-4.858, 0.64, -0.935], [-1.619, 2.62, -0.935], [-1.619, 0.64, -0.935], [-11.336, 2.62, -0.935], [-11.336, 0.64, -0.935], [-8.097, 2.62, -0.935], [-8.097, 0.64, -0.935], [-1.619, 0.008, 0.935], [-1.619, 3.253, 0.935], [-11.336, 0.008, 0.935], [-11.336, 3.253, 0.935], [-8.097, 0.008, 0.935], [-8.097, 3.253, 0.935], [-4.858, 0.008, 0.935], [-4.858, 3.253, 0.935], [-3.239, 2.62, 1.87], [-3.239, 0.64, 1.87], [0.0, 2.62, 1.87], [0.0, 0.64, 1.87], [-9.716, 2.62, 1.87], [-9.716, 0.64, 1.87], [-6.478, 2.62, 1.87], [-6.478, 0.64, 1.87], [0.0, 0.008, 3.74], [0.0, 3.253, 3.74], [-9.716, 0.008, 3.74], [-9.716, 3.253, 3.74], [-6.478, 0.008, 3.74], [-6.478, 3.253, 3.74], [-3.239, 0.008, 3.74], [-3.239, 3.253, 3.74], [-1.623, 2.613, 4.658], [-1.615, 0.632, 4.681], [-11.335, 2.613, 4.648], [-11.338, 0.632, 4.691], [-8.101, 2.62, 4.623], [-8.092, 0.649, 4.659], [-4.856, 2.621, 4.657], [-4.86, 0.638, 4.7], [-1.57, 5.152, 6.48], [-8.066, 5.245, 6.488], [-11.325, 5.198, 6.521], [-4.869, 5.219, 6.536], [-8.111, 3.274, 6.498], [-11.345, 3.22, 6.548], [-4.855, 3.238, 6.588], [-1.663, 3.183, 6.596], [-3.204, 0.588, 7.413], [-9.685, 0.659, 7.419], [-6.526, 2.684, 7.412], [-0.004, 2.527, 7.427], [-9.699, 2.639, 7.441], [-6.476, 0.618, 7.499], [-12.956, 0.54, 7.53], [-3.285, 2.575, 7.506], [-2.69, 0.301, 9.217], [-9.57, 5.232, 9.204], [-12.836, 5.082, 9.356], [-12.93, 3.09, 9.309], [-9.643, 3.264, 9.335], [-6.632, 2.8, 9.383], [-6.505, 0.77, 9.401], [-3.451, 2.374, 9.67], [-11.27, 2.455, 10.12], [-11.208, 0.477, 10.216], [-5.029, 3.43, 10.235], [-1.749, 3.388, 10.265], [-8.293, 0.738, 10.598], [-8.216, 2.794, 10.617], [-5.337, 5.258, 10.8], [-1.596, 1.877, 11.621], [-3.671, 1.237, 11.885], [-10.978, 2.912, 11.995], [-0.766, 5.326, 12.0], [-5.601, 2.459, 12.035], [-10.253, 4.938, 12.146], [-7.002, 0.258, 12.35], [-8.209, 3.693, 12.398], [-12.955, 2.827, 12.816], [-3.503, 4.43, 12.884], [-5.511, 2.277, 13.407], [-2.337, 4.052, 13.459], [-12.306, 0.232, 13.522], [-8.979, 1.084, 13.629], [-4.465, 1.901, 14.584], [-6.024, 1.232, 14.568], [-7.921, 2.97, 14.664], [-11.807, 4.438, 14.781], [-1.878, 3.234, 14.852], [-8.745, 0.245, 14.832], [-10.898, 1.834, 14.986], [-4.413, 4.498, 15.051], [-1.146, 0.651, 15.15], [-7.041, 0.204, 15.405], [-10.068, 4.435, 15.472], [-0.216, 3.238, 15.556], [-3.199, 2.075, 15.603], [-12.771, 2.189, 16.998], [-9.628, 3.334, 16.883], [-2.854, 1.038, 16.971], [-6.511, 4.468, 16.883], [-2.21, 3.561, 17.472], [-11.921, 4.798, 17.374], [-5.501, 1.961, 17.158], [-8.779, 0.795, 17.355], [-1.267, 0.959, 17.815], [-11.081, 2.194, 17.734], [-4.833, 4.47, 17.74], [-7.865, 3.366, 17.63], [-0.74, 5.24, 19.222], [-10.684, 1.166, 19.248], [-4.35, 3.521, 19.206], [-7.468, 2.336, 19.136], [-3.394, 0.938, 19.576], [-0.096, 2.539, 19.794], [-6.636, 4.974, 19.543], [-9.785, 3.757, 19.532], [-2.754, 3.45, 20.117], [-12.063, 5.236, 19.996], [-5.734, 2.34, 19.918], [-8.938, 1.198, 19.997]]}, "structure_relaxed_in_r2scan": {"lattice_angstrom": [[0.0, 5.226, 0.0], [-12.955, 0.0, 0.0], [-1.568, 1.724, 34.821]], "species": ["B", "B", "B", "B", "Gd", "Gd", "Gd", "Gd", "B", "B", "B", "B", "B", "O", "B", "B", "B", "Zn", "Gd", "Gd", "Gd", "Zn", "Zn", "O", "O", "Gd", "O", "O", "O", "O", "Zn", "O", "O", "Zn", "Zn", "Zn", "Zn", "O", "O", "Zn", "O", "O", "Zn", "Zn", "Zn", "O", "Zn", "O", "Zn", "O", "Zn", "O", "Zn", "O", "Zn", "O", "Zn", "O", "Zn", "O", "Zn", "O", "Zn", "O", "Zn", "O", "Zn", "O", "Zn", "O", "Zn", "O", "Zn", "O", "Zn", "O", "Zn", "O", "Zn", "O", "Zn", "O", "Zn", "O", "Zn", "O", "Zn", "O", "Zn", "O", "Zn", "O", "Zn", "O", "Zn", "O", "Zn", "O", "Zn", "O", "Zn", "O", "Zn", "O", "Zn", "O", "Zn", "O", "Zn", "Zn", "Zn", "Zn", "O", "O", "O", "O", "O", "O", "Zn", "Zn", "Zn", "O", "O", "Zn", "Zn", "Zn", "Zn", "O", "O", "O", "Zn", "O", "Zn", "O", "Zn", "Zn", "O", "Zn", "O", "O", "Gd", "O", "Zn", "O", "Gd", "Gd", "O", "Gd", "O", "B", "B", "B", "O", "B", "B", "Gd", "B", "B", "B", "Gd", "Gd", "Gd", "B", "B", "B", "B", "B", "B", "B", "B", "Gd", "Gd", "Gd", "Gd", "B", "B", "B", "B", "B", "B", "B", "B", "Gd", "Gd", "Gd", "Gd", "B", "B", "B", "B"], "cartesian_positions_angstrom": [[-10.018, 2.616, -13.31], [-7.016, 3.699, -13.284], [-3.893, 4.827, -13.227], [-0.871, 0.718, -13.158], [-6.103, 1.049, -12.971], [-3.07, 2.227, -12.823], [-12.736, 3.457, -12.774], [-9.174, 5.133, -12.633], [-5.302, 3.712, -12.525], [-8.349, 2.692, -12.496], [-2.234, 4.798, -12.442], [-12.3, 0.797, -12.354], [-11.024, 1.721, -12.179], [-7.87, 1.54, -11.706], [-10.077, 2.967, -11.627], [-4.959, 2.768, -11.128], [-1.934, 3.768, -11.025], [-11.229, 4.746, -10.677], [-1.227, 1.07, -10.413], [-4.613, 0.098, -10.367], [-7.156, 2.521, -9.757], [-3.425, 2.853, -9.557], [-0.406, 3.733, -9.558], [-9.777, 0.281, -9.462], [-6.496, 0.488, -9.347], [-10.887, 2.096, -9.262], [-3.023, 0.935, -9.116], [-12.587, 0.583, -9.071], [-12.894, 3.234, -7.629], [-6.579, 3.151, -7.599], [-9.637, 5.038, -7.571], [-9.751, 3.062, -7.558], [-3.288, 3.327, -7.572], [-6.48, 5.147, -7.483], [-3.203, 0.058, -7.37], [-12.888, 5.225, -7.229], [-1.653, 2.652, -6.641], [-8.112, 0.533, -6.566], [-11.193, 0.629, -6.521], [-4.908, 2.623, -6.626], [-4.89, 0.634, -6.548], [-1.572, 0.675, -6.476], [-8.119, 2.509, -6.527], [-11.346, 2.602, -6.42], [-4.863, -0.003, -4.668], [-4.864, 3.237, -4.731], [-1.627, -0.011, -4.618], [-1.612, 3.24, -4.742], [-11.321, 0.03, -4.63], [-11.343, 3.28, -4.649], [-8.094, -0.016, -4.663], [-8.108, 3.222, -4.707], [-6.478, 2.62, -3.74], [-6.478, 0.64, -3.74], [-3.239, 2.62, -3.74], [-3.239, 0.64, -3.74], [0.0, 2.62, -3.74], [0.0, 0.64, -3.74], [-9.716, 2.62, -3.74], [-9.716, 0.64, -3.74], [-3.239, 0.008, -1.87], [-3.239, 3.253, -1.87], [0.0, 0.008, -1.87], [0.0, 3.253, -1.87], [-9.716, 0.008, -1.87], [-9.716, 3.253, -1.87], [-6.478, 0.008, -1.87], [-6.478, 3.253, -1.87], [-4.858, 2.62, -0.935], [-4.858, 0.64, -0.935], [-1.619, 2.62, -0.935], [-1.619, 0.64, -0.935], [-11.336, 2.62, -0.935], [-11.336, 0.64, -0.935], [-8.097, 2.62, -0.935], [-8.097, 0.64, -0.935], [-1.619, 0.008, 0.935], [-1.619, 3.253, 0.935], [-11.336, 0.008, 0.935], [-11.336, 3.253, 0.935], [-8.097, 0.008, 0.935], [-8.097, 3.253, 0.935], [-4.858, 0.008, 0.935], [-4.858, 3.253, 0.935], [-3.239, 2.62, 1.87], [-3.239, 0.64, 1.87], [0.0, 2.62, 1.87], [0.0, 0.64, 1.87], [-9.716, 2.62, 1.87], [-9.716, 0.64, 1.87], [-6.478, 2.62, 1.87], [-6.478, 0.64, 1.87], [0.0, 0.008, 3.74], [0.0, 3.253, 3.74], [-9.716, 0.008, 3.74], [-9.716, 3.253, 3.74], [-6.478, 0.008, 3.74], [-6.478, 3.253, 3.74], [-3.239, 0.008, 3.74], [-3.239, 3.253, 3.74], [-1.627, 2.611, 4.678], [-1.61, 0.63, 4.674], [-11.334, 2.613, 4.659], [-11.337, 0.632, 4.687], [-8.099, 2.623, 4.636], [-8.092, 0.652, 4.653], [-4.854, 2.625, 4.683], [-4.865, 0.643, 4.685], [-1.58, 5.166, 6.503], [-8.05, 5.251, 6.492], [-11.328, 5.202, 6.532], [-4.874, 5.235, 6.543], [-8.104, 3.282, 6.502], [-11.337, 3.224, 6.549], [-4.853, 3.254, 6.593], [-1.66, 3.193, 6.595], [-3.209, 0.636, 7.359], [-9.676, 0.674, 7.398], [-6.518, 2.698, 7.443], [-0.007, 2.521, 7.432], [-9.691, 2.652, 7.464], [-6.479, 0.635, 7.521], [-12.95, 0.535, 7.54], [-3.277, 2.607, 7.575], [-2.966, 0.228, 9.211], [-9.529, 5.256, 9.187], [-12.787, 5.055, 9.367], [-12.908, 3.078, 9.296], [-9.637, 3.292, 9.346], [-6.621, 2.813, 9.402], [-6.509, 0.784, 9.445], [-3.483, 2.312, 9.668], [-11.262, 2.464, 10.146], [-11.16, 0.503, 10.173], [-5.004, 3.454, 10.24], [-1.751, 3.474, 10.245], [-8.288, 0.769, 10.596], [-8.206, 2.815, 10.632], [-5.354, 5.257, 10.826], [-1.566, 1.9, 11.544], [-3.632, 1.25, 11.897], [-10.959, 2.87, 12.035], [-0.693, 5.352, 11.897], [-5.604, 2.439, 12.066], [-10.237, 4.951, 12.131], [-7.003, 0.302, 12.414], [-8.224, 3.701, 12.402], [-12.98, 2.828, 12.829], [-3.47, 4.455, 12.969], [-5.532, 2.318, 13.456], [-2.338, 4.051, 13.567], [-12.35, 0.17, 13.54], [-9.014, 1.057, 13.678], [-4.52, 1.945, 14.669], [-6.052, 1.276, 14.646], [-7.942, 2.986, 14.714], [-11.82, 4.464, 14.824], [-1.876, 3.251, 14.952], [-8.785, 0.237, 14.878], [-10.917, 1.88, 15.022], [-4.436, 4.56, 15.157], [-1.142, 0.682, 15.199], [-7.085, 0.238, 15.466], [-10.104, 4.454, 15.524], [-0.244, 3.27, 15.627], [-3.196, 2.116, 15.632], [-12.792, 2.202, 17.078], [-9.66, 3.356, 16.949], [-2.821, 1.123, 17.033], [-6.577, 4.451, 16.968], [-2.248, 3.646, 17.553], [-11.928, 4.814, 17.416], [-5.5, 1.923, 17.215], [-8.815, 0.818, 17.43], [-1.232, 1.067, 17.872], [-11.113, 2.224, 17.817], [-4.961, 4.436, 17.843], [-7.905, 3.392, 17.716], [-0.696, 5.349, 19.274], [-10.73, 1.219, 19.33], [-4.455, 3.497, 19.305], [-7.522, 2.395, 19.23], [-3.427, 0.921, 19.631], [-0.147, 2.653, 19.886], [-6.716, 5.024, 19.647], [-9.822, 3.795, 19.622], [-2.868, 3.455, 20.216], [-12.08, 5.327, 20.067], [-5.782, 2.385, 19.998], [-8.994, 1.232, 20.086]]}}], "notes_on_the_results": {"notes": ["in cells 1 and 2 one or more of the contact's atoms have at least four O neighbours, as in their oxide, which the mixed layer's thickness can miss; the barrier is that of this reacted interface", "in cell 2 the two interfaces together hold much more O than the semiconductor's formula gives, as the search could add and remove atoms; a real contact with less O to draw on could have another barrier", "the relaxation of cells 1 and 2 stopped before it had settled, so those values aren't a fully relaxed interface's", "at electron barriers under 0.37 eV the Fermi level is inside r²SCAN's own conduction band, whose electrons may hold the barrier up", "in all of its cells the two crystals have mixed, so the interface isn't abrupt: the barrier there is that of the mixed layer found, and not of the contact's own crystal and face, and the interface energy includes the heat of that reaction, as far as this thin cell and short search let it go", "the search could add or remove atoms at the chemical potentials given, as if from a reservoir, and the interface energy includes what that gained; had the two crystals been their only source, with pure elements left over, the same cells would give −0.29 J/m², or less if those elements reacted in turn"]}, "run_times": ["structure search with the learned potential PET-MAD, 2 runs (190 to 191 atoms): 585 to 717 s each on 16 vCPUs (Intel Xeon).", "r²SCAN relaxation in our DFT code, 2 runs (190 to 191 atoms): 4,624 to 4,965 s each on 16 vCPUs (Intel Xeon).", "r²SCAN single point in our DFT code, 2 runs (190 to 191 atoms): 1,699 to 1,913 s each on 16 vCPUs (Intel Xeon)."]}